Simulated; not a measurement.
{"series": "dissociative adsorption, as the crystal changes (reaction: PH₃(g) → PH₂* + H*; face: (001)-β2(2×4); cover of the other sites: none; at the two atoms of one dimer (bare As and bare As))", "what_changes": "the crystal", "about": "These values are gathered from the members' own records, and the series may have further members that aren't given here. A pair of members is compared in the methods that have both. The methods disagree on it if two put it in opposite orders, each by more than any stated margin, and it's otherwise too close to tell if one is within that margin. Signs are counted likewise. A percentage is null where the mean size is within the margin. Agreement between methods doesn't show that they're right.", "quantities": [{"quantity": "the barrier from the lowest earlier minimum on the surface to the saddle, in eV", "methods_and_checks": ["Plane-wave PAW DFT on slabs in the DFT code, with no zero-point terms. A learned potential proposed the structures, r²SCAN+rVV10 converged them, and any other method is a single point on those. This sort of step missed our check against measurements. Against 3 measured activation energies of hydrides' and HCl's sticking on Si(001) and Ge(001), with zero-point terms added and the lowest of our mechanisms for each, r²SCAN+rVV10 was off by 0.33 eV on average (98% of their mean size), and too low in each. On the same structures the error was 0.26 eV (77%) in HSE06-D3(BJ), 0.21 eV (62%) in rev-vdW-DF2, 0.19 eV (57%) in RPBE. An apparent activation energy of sticking is only a rough measure of the saddle's energy from the gas. RPBE has no dispersion term, so can put a state that dispersion binds, as it does a large adsorbed molecule, far too high. The methods' agreement is therefore also counted without it."], "members": [{"member": "GaAs", "note": "Its own record lists a doubt. ", "r²SCAN+rVV10": 1.6, "HSE06-D3(BJ)": 1.63, "rev-vdW-DF2": 1.42, "RPBE": 1.42, "ωB97M-V": 1.84}, {"member": "InAs", "note": "Its own record lists a doubt. ", "r²SCAN+rVV10": 1.47, "HSE06-D3(BJ)": 1.55, "rev-vdW-DF2": 1.39, "RPBE": 1.38}], "agreement": {"margin": 0.03, "all methods but RPBE": {"on_each_member's_sign": {"agree": 2, "disagree": 0}, "on_each_pair's_order": {"agree": 0, "disagree": 0, "too_close_to_tell": 1}}, "all methods": {"on_each_member's_sign": {"agree": 2, "disagree": 0}, "on_each_pair's_order": {"agree": 0, "disagree": 0, "too_close_to_tell": 1}}, "HSE06-D3(BJ) against r²SCAN+rVV10": {"on_each_member's_sign": {"agree": 2, "disagree": 0}, "on_each_pair's_order": {"agree": 1, "disagree": 0}, "mean_difference": 0.055, "mean_absolute_difference_as_percent_of_the_mean_size": 3.6, "mean_absolute_difference_in_changes_between_members_as_percent_of_their_mean_size": 38.5}, "rev-vdW-DF2 against r²SCAN+rVV10": {"on_each_member's_sign": {"agree": 2, "disagree": 0}, "on_each_pair's_order": {"agree": 0, "disagree": 0, "too_close_to_tell": 1}, "mean_difference": -0.13, "mean_absolute_difference_as_percent_of_the_mean_size": 8.5, "mean_absolute_difference_in_changes_between_members_as_percent_of_their_mean_size": 76.9}, "RPBE against r²SCAN+rVV10": {"on_each_member's_sign": {"agree": 2, "disagree": 0}, "on_each_pair's_order": {"agree": 1, "disagree": 0}, "mean_difference": -0.135, "mean_absolute_difference_as_percent_of_the_mean_size": 8.8, "mean_absolute_difference_in_changes_between_members_as_percent_of_their_mean_size": 69.2}}}, {"quantity": "the largest rise on the whole way from the reactants to the products, any desorption included, in eV", "methods_and_checks": ["Plane-wave PAW DFT on slabs in the DFT code, with no zero-point terms. A learned potential proposed the structures, r²SCAN+rVV10 converged them, and any other method is a single point on those. This sort of step missed our check against measurements. Against 3 measured activation energies of hydrides' and HCl's sticking on Si(001) and Ge(001), with zero-point terms added and the lowest of our mechanisms for each, r²SCAN+rVV10 was off by 0.33 eV on average (98% of their mean size), and too low in each. On the same structures the error was 0.26 eV (77%) in HSE06-D3(BJ), 0.21 eV (62%) in rev-vdW-DF2, 0.19 eV (57%) in RPBE. An apparent activation energy of sticking is only a rough measure of the saddle's energy from the gas. RPBE has no dispersion term, so can put a state that dispersion binds, as it does a large adsorbed molecule, far too high. The methods' agreement is therefore also counted without it."], "members": [{"member": "GaAs", "note": "Its own record lists a doubt. ", "r²SCAN+rVV10": 1.6, "HSE06-D3(BJ)": 1.63, "rev-vdW-DF2": 1.42, "RPBE": 1.42, "ωB97M-V": 1.84}, {"member": "InAs", "note": "Its own record lists a doubt. ", "r²SCAN+rVV10": 1.47, "HSE06-D3(BJ)": 1.55, "rev-vdW-DF2": 1.39, "RPBE": 1.38}], "agreement": {"margin": 0.03, "all methods but RPBE": {"on_each_member's_sign": {"agree": 2, "disagree": 0}, "on_each_pair's_order": {"agree": 0, "disagree": 0, "too_close_to_tell": 1}}, "all methods": {"on_each_member's_sign": {"agree": 2, "disagree": 0}, "on_each_pair's_order": {"agree": 0, "disagree": 0, "too_close_to_tell": 1}}, "HSE06-D3(BJ) against r²SCAN+rVV10": {"on_each_member's_sign": {"agree": 2, "disagree": 0}, "on_each_pair's_order": {"agree": 1, "disagree": 0}, "mean_difference": 0.055, "mean_absolute_difference_as_percent_of_the_mean_size": 3.6, "mean_absolute_difference_in_changes_between_members_as_percent_of_their_mean_size": 38.5}, "rev-vdW-DF2 against r²SCAN+rVV10": {"on_each_member's_sign": {"agree": 2, "disagree": 0}, "on_each_pair's_order": {"agree": 0, "disagree": 0, "too_close_to_tell": 1}, "mean_difference": -0.13, "mean_absolute_difference_as_percent_of_the_mean_size": 8.5, "mean_absolute_difference_in_changes_between_members_as_percent_of_their_mean_size": 76.9}, "RPBE against r²SCAN+rVV10": {"on_each_member's_sign": {"agree": 2, "disagree": 0}, "on_each_pair's_order": {"agree": 1, "disagree": 0}, "mean_difference": -0.135, "mean_absolute_difference_as_percent_of_the_mean_size": 8.8, "mean_absolute_difference_in_changes_between_members_as_percent_of_their_mean_size": 69.2}}}, {"quantity": "the saddle's energy from the gas, in eV", "methods_and_checks": ["Plane-wave PAW DFT on slabs in the DFT code, with no zero-point terms. A learned potential proposed the structures, r²SCAN+rVV10 converged them, and any other method is a single point on those. This sort of step missed our check against measurements. Against 3 measured activation energies of hydrides' and HCl's sticking on Si(001) and Ge(001), with zero-point terms added and the lowest of our mechanisms for each, r²SCAN+rVV10 was off by 0.33 eV on average (98% of their mean size), and too low in each. On the same structures the error was 0.26 eV (77%) in HSE06-D3(BJ), 0.21 eV (62%) in rev-vdW-DF2, 0.19 eV (57%) in RPBE. An apparent activation energy of sticking is only a rough measure of the saddle's energy from the gas. RPBE has no dispersion term, so can put a state that dispersion binds, as it does a large adsorbed molecule, far too high. The methods' agreement is therefore also counted without it."], "members": [{"member": "GaAs", "note": "Its own record lists a doubt. ", "r²SCAN+rVV10": 0.8, "HSE06-D3(BJ)": 0.7, "rev-vdW-DF2": 0.8, "RPBE": 1.27, "ωB97M-V": 1.06}, {"member": "InAs", "note": "Its own record lists a doubt. ", "r²SCAN+rVV10": 0.81, "HSE06-D3(BJ)": 0.78, "rev-vdW-DF2": 0.89, "RPBE": 1.28}], "agreement": {"margin": 0.03, "all methods but RPBE": {"on_each_member's_sign": {"agree": 2, "disagree": 0}, "on_each_pair's_order": {"agree": 0, "disagree": 0, "too_close_to_tell": 1}}, "all methods": {"on_each_member's_sign": {"agree": 2, "disagree": 0}, "on_each_pair's_order": {"agree": 0, "disagree": 0, "too_close_to_tell": 1}}, "HSE06-D3(BJ) against r²SCAN+rVV10": {"on_each_member's_sign": {"agree": 2, "disagree": 0}, "on_each_pair's_order": {"agree": 0, "disagree": 0, "too_close_to_tell": 1}, "mean_difference": -0.065, "mean_absolute_difference_as_percent_of_the_mean_size": 8.1, "mean_absolute_difference_in_changes_between_members_as_percent_of_their_mean_size": null}, "rev-vdW-DF2 against r²SCAN+rVV10": {"on_each_member's_sign": {"agree": 2, "disagree": 0}, "on_each_pair's_order": {"agree": 0, "disagree": 0, "too_close_to_tell": 1}, "mean_difference": 0.04, "mean_absolute_difference_as_percent_of_the_mean_size": 5.0, "mean_absolute_difference_in_changes_between_members_as_percent_of_their_mean_size": null}, "RPBE against r²SCAN+rVV10": {"on_each_member's_sign": {"agree": 2, "disagree": 0}, "on_each_pair's_order": {"agree": 0, "disagree": 0, "too_close_to_tell": 1}, "mean_difference": 0.47, "mean_absolute_difference_as_percent_of_the_mean_size": 58.4, "mean_absolute_difference_in_changes_between_members_as_percent_of_their_mean_size": null}}}, {"quantity": "the adsorption energy, in eV", "methods_and_checks": ["Plane-wave PAW DFT on slabs in the DFT code, with no zero-point terms. A learned potential proposed the structures, r²SCAN+rVV10 converged them, and any other method is a single point on those. This sort of step missed our check against measurements. Against 3 measured activation energies of hydrides' and HCl's sticking on Si(001) and Ge(001), with zero-point terms added and the lowest of our mechanisms for each, r²SCAN+rVV10 was off by 0.33 eV on average (98% of their mean size), and too low in each. On the same structures the error was 0.26 eV (77%) in HSE06-D3(BJ), 0.21 eV (62%) in rev-vdW-DF2, 0.19 eV (57%) in RPBE. An apparent activation energy of sticking is only a rough measure of the saddle's energy from the gas. RPBE has no dispersion term, so can put a state that dispersion binds, as it does a large adsorbed molecule, far too high. The methods' agreement is therefore also counted without it."], "members": [{"member": "GaAs", "note": "Its own record lists a doubt. ", "r²SCAN+rVV10": -0.81, "HSE06-D3(BJ)": -0.93, "rev-vdW-DF2": -0.62, "RPBE": -0.15, "ωB97M-V": -0.77}, {"member": "InAs", "note": "Its own record lists a doubt. ", "r²SCAN+rVV10": -0.65, "HSE06-D3(BJ)": -0.77, "rev-vdW-DF2": -0.5, "RPBE": -0.09}], "agreement": {"margin": 0.03, "all methods but RPBE": {"on_each_member's_sign": {"agree": 2, "disagree": 0}, "on_each_pair's_order": {"agree": 1, "disagree": 0}}, "all methods": {"on_each_member's_sign": {"agree": 2, "disagree": 0}, "on_each_pair's_order": {"agree": 1, "disagree": 0}}, "HSE06-D3(BJ) against r²SCAN+rVV10": {"on_each_member's_sign": {"agree": 2, "disagree": 0}, "on_each_pair's_order": {"agree": 1, "disagree": 0}, "mean_difference": -0.12, "mean_absolute_difference_as_percent_of_the_mean_size": 16.4, "mean_absolute_difference_in_changes_between_members_as_percent_of_their_mean_size": 0.0}, "rev-vdW-DF2 against r²SCAN+rVV10": {"on_each_member's_sign": {"agree": 2, "disagree": 0}, "on_each_pair's_order": {"agree": 1, "disagree": 0}, "mean_difference": 0.17, "mean_absolute_difference_as_percent_of_the_mean_size": 23.3, "mean_absolute_difference_in_changes_between_members_as_percent_of_their_mean_size": 25.0}, "RPBE against r²SCAN+rVV10": {"on_each_member's_sign": {"agree": 2, "disagree": 0}, "on_each_pair's_order": {"agree": 1, "disagree": 0}, "mean_difference": 0.61, "mean_absolute_difference_as_percent_of_the_mean_size": 83.6, "mean_absolute_difference_in_changes_between_members_as_percent_of_their_mean_size": 62.5}}}, {"quantity": "the reaction energy, in eV", "methods_and_checks": ["Plane-wave PAW DFT on slabs in the DFT code, with no zero-point terms. A learned potential proposed the structures, r²SCAN+rVV10 converged them, and any other method is a single point on those. This sort of step missed our check against measurements. Against 3 measured activation energies of hydrides' and HCl's sticking on Si(001) and Ge(001), with zero-point terms added and the lowest of our mechanisms for each, r²SCAN+rVV10 was off by 0.33 eV on average (98% of their mean size), and too low in each. On the same structures the error was 0.26 eV (77%) in HSE06-D3(BJ), 0.21 eV (62%) in rev-vdW-DF2, 0.19 eV (57%) in RPBE. An apparent activation energy of sticking is only a rough measure of the saddle's energy from the gas. RPBE has no dispersion term, so can put a state that dispersion binds, as it does a large adsorbed molecule, far too high. The methods' agreement is therefore also counted without it."], "members": [{"member": "GaAs", "note": "Its own record lists a doubt. ", "r²SCAN+rVV10": -0.42, "HSE06-D3(BJ)": -0.6, "rev-vdW-DF2": -0.28, "RPBE": 0.3, "ωB97M-V": -0.5}, {"member": "InAs", "note": "Its own record lists a doubt. ", "r²SCAN+rVV10": -0.55, "HSE06-D3(BJ)": -0.73, "rev-vdW-DF2": -0.38, "RPBE": 0.1}], "agreement": {"margin": 0.03, "all methods but RPBE": {"on_each_member's_sign": {"agree": 2, "disagree": 0}, "on_each_pair's_order": {"agree": 1, "disagree": 0}}, "all methods": {"on_each_member's_sign": {"agree": 0, "disagree": 2}, "on_each_pair's_order": {"agree": 1, "disagree": 0}}, "HSE06-D3(BJ) against r²SCAN+rVV10": {"on_each_member's_sign": {"agree": 2, "disagree": 0}, "on_each_pair's_order": {"agree": 1, "disagree": 0}, "mean_difference": -0.18, "mean_absolute_difference_as_percent_of_the_mean_size": 37.1, "mean_absolute_difference_in_changes_between_members_as_percent_of_their_mean_size": 0.0}, "rev-vdW-DF2 against r²SCAN+rVV10": {"on_each_member's_sign": {"agree": 2, "disagree": 0}, "on_each_pair's_order": {"agree": 1, "disagree": 0}, "mean_difference": 0.155, "mean_absolute_difference_as_percent_of_the_mean_size": 32.0, "mean_absolute_difference_in_changes_between_members_as_percent_of_their_mean_size": 23.1}, "RPBE against r²SCAN+rVV10": {"on_each_member's_sign": {"agree": 0, "disagree": 2}, "on_each_pair's_order": {"agree": 1, "disagree": 0}, "mean_difference": 0.685, "mean_absolute_difference_as_percent_of_the_mean_size": 141.2, "mean_absolute_difference_in_changes_between_members_as_percent_of_their_mean_size": 53.8}}}]}